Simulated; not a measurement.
{"formula": "HfAu2Zn", "space_group": "P4/mmm", "property": "optical response and colour of a metal", "method": {"name": "r²SCAN", "program": "dft", "known_error": "In our tests on 21 metals, its reflectance near 633 nm missed the measured one by 4 percentage points in the median, but by 19 to 28 in copper, TiN and AuAl₂, and in an earlier test by 38 in VN."}, "notes": ["The spectrum is that of independent particles, without local fields or spin–orbit coupling. The free electrons' damping isn't calculated, but taken as 0.1 eV. The transitions between bands are smeared by 0.1 eV, and their lifetimes, which would smooth peaks and dips, are left out.", "A reflectance is a flat surface's at normal incidence, and the colour is that of its mirror reflection in daylight. They and ε are means over polarisations. The film is free-standing and has that mean ε, and the sunlight is AM1.5G. The sphere is far smaller than the wavelength, and a value for a range is a mean over photon energy.", "r²SCAN puts the filled d bands of Au too high, so any transitions from them begin too low, in a true metal by some tenths of an eV. These are the figures of the magnetic order that is given, and can change much with that order. The plasma energy and colour can be far off if the moments are false.", "The lowest plasmon is taken as the first energy at which ε₁ rises through zero with an ε₂ under 2, or under 5 if that zero is sharp. The strongest peak of energy loss can lie far higher. Over 8 eV ε₁ often grazes zero, so the plasmon can be many eV wide, and another zero could have counted. Its energy hasn't been tested against measurement.", "The remaining notes are on the crystal's structure and ground state.", "r²SCAN can give a metal moments that are too large, or that the real one lacks, and can choose the wrong order."], "caution": "The crystal's structure or ground state is in some doubt; see the notes after the results.", "values": {"unscreened_plasma_energy_of_free_electrons_eV": 6.57, "least_unscreened_plasma_energy_over_polarisations_eV": 5.42, "polarisation_of_plasmon_and_onset": "across c", "lowest_plasmon_eV": 12.29, "interband_onset_eV": null, "reflectance_percent": {"450 nm": 44, "550 nm": 49, "633 nm": 67, "650 nm": 70}, "permittivity_at_633_nm": {"ε1": -9.6, "ε2": 9.0}, "interband_ε2": {"0.5 eV": 29, "0.75 eV": 38, "1 eV": 36, "1.25 eV": 29, "1.5 eV": 20, "2 eV": 8.0, "3 eV": 13, "5 eV": 8.5}, "plasmonic_quality_−ε1/ε2_at_633_nm": 1.1, "colour_CIELAB": {"L*": 77, "a*": 10, "b*": 9, "C*": 13}, "sunlight_absorbed_by_an_opaque_piece_percent": 34, "daylight_through_a_10_nm_film_percent": 44, "width_of_hyperbolic_range_eV": 0.0, "absorption_of_a_small_sphere_in_water_um2_per_um3": {"400 to 700 nm": 23, "700 to 1350 nm": 3.9}, "mean_interband_ε2_from_800_to_2500_nm": 32}, "structure": {"cell": {"a": 3.161, "c": 6.963}, "sites": [["Hf", "1a", 0, 0, 0], ["Au", "2h", 0.5, 0.5, 0.2715], ["Zn", "1b", 0, 0, 0.5]], "relaxed_in": "r²SCAN", "starting_structure": "a calculated one from the Open Quantum Materials Database"}, "ground_state": {"method": "r²SCAN", "program": "dft", "energy_above_hull_meV_per_atom": 70, "magnetic_order": "ferromagnetic", "kind_of_order_is_decided_in_this_method": false}, "notes_on_the_results": {"notes": ["The free electrons' plasma energy is 6.57 eV (7.1 across c and 5.4 along c). The plasmon is given for light polarised across c, where the crystal conducts best. That polarisation's ε₁ first rises through zero at 2.23 eV, but with an ε₂ of 8.5 that is too damped to count as a plasmon. The lowest zero that is sharp, or has little loss, is the plasmon at 12.29 eV.", "Up to 8 eV, the mean ε₂ of the transitions between bands has local peaks of 38 at 0.8 eV and 13 at 3.0 eV. For light polarised across c, the ε₂ of the transitions between bands is already over 1 at 0.3 eV, the lowest energy that is looked at, so no onset is given. A clear window, in which it stays under 1 just above the plasmon, is looked for only where the plasmon lies under 5 eV.", "At 633 nm, by axis, ε is −7.2 + 8.6i across c and −14 + 9.6i along c. Depending on the polarisation, it reflects 62% across c and 77% along c, a contrast of 14 points by the unrounded values.", "The absorption of a small sphere of it in water has no strong, clear peak between 0.5 and 5 eV, but rises to 53 μm² per μm³ by 5 eV. The sphere's plasmon needs ε₁ near −3.5 and a small ε₂.", "From 2.99 eV to 5.50 eV, ε₁ is negative for one polarisation and positive for another, and that is the widest of several such stretches. But to count as hyperbolic it has to be larger in size than ε₂ in both, and no such range is 0.05 eV wide. Within that stretch it comes nearest at 3.32 eV, where ε is −3.9 + 13i across c and 2.6 + 6.8i along c.", "The remaining notes are on the crystal's structure and ground state.", "Another structure of this formula, one from the Materials Project in space group Fm-3m, lies 60 meV per atom below the crystal.", "The magnetic order is undecided, since the lowest states are too close to rank with confidence."]}, "run_times": {"this_property": ["r²SCAN single point with independent-particle optics (4 atoms, 3,072 k-points, 1,536-point k-mesh for the optics, 67 bands, k·p interpolation between the k-points, spin-polarised): 2.6 min on 4 vCPUs (Intel Xeon)."]}}